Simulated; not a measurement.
{"material": "amorphous Al₄₁Si₂₆Mg₁₉Sr₁₄ oxide", "nominal_atomic_percent": {"Al": 16.63, "Mg": 7.71, "O": 59.43, "Si": 10.55, "Sr": 5.68}, "how_its_cells_were_made": "The learned potential PET-MAD-S 1.6 cooled 6 melts of about 98 atoms (starting temperature 3700 to 4100 K) at 81 to 89 K/ps, with its pressure corrected to DFT's, to 45% of their starting temperature, and then to 300 K in a few ps. VASP, in r²SCAN+rVV10 without spin, then relaxed each glass's atoms and volume at 0 K. Springs kept the hot anions from pairing. So fast a quench leaves more disorder than a real glass has, and the composition may really crystallise or unmix.", "cell": "Number 2 of 6. One cell's values scatter about the glass's.", "atoms_in_the_cell": {"Al": 16, "Mg": 7, "O": 58, "Si": 11, "Sr": 5}, "structure": {"method": "A learned potential's quench, last relaxed in r²SCAN+rVV10 by our DFT code.", "cubic_cell_side_angstrom": 10.574, "positions_angstrom": {"Al": [[4.41, 7.14, 5.69], [6.65, 2.36, 2.02], [7.65, 9.3, 0.97], [1.41, 8.51, 5.55], [2.97, 5.24, 7.63], [8.62, 8.52, 4.16], [9.14, 1.9, 3.05], [0.08, 6.21, 6.73], [3.05, 4.0, 10.26], [7.69, 6.23, 7.75], [7.04, 0.38, 4.34], [9.51, 1.49, 6.24], [2.46, 5.7, 4.28], [6.78, 8.98, 6.73], [1.8, 0.85, 6.53], [3.93, 2.01, 8.2]], "Mg": [[2.24, 8.36, 1.98], [10.45, 3.91, 7.9], [5.18, 6.64, 2.57], [9.96, 7.28, 0.74], [8.1, 5.05, 2.43], [1.82, 1.23, 2.98], [4.28, 10.34, 5.78]], "O": [[8.92, 10.33, 0.3], [0.44, 7.89, 6.83], [0.06, 0.35, 6.9], [6.44, 10.44, 7.65], [1.43, 1.6, 4.89], [10.3, 2.71, 9.41], [3.95, 5.54, 6.23], [8.24, 1.83, 7.44], [10.39, 3.06, 6.17], [5.23, 10.29, 4.04], [8.86, 5.31, 0.31], [6.69, 5.58, 6.49], [3.53, 3.8, 8.57], [8.85, 1.17, 4.65], [7.76, 7.96, 7.69], [7.11, 4.71, 4.05], [6.25, 1.94, 0.36], [3.04, 6.74, 8.56], [10.52, 8.36, 4.2], [8.28, 3.13, 1.93], [4.5, 0.46, 1.59], [2.01, 2.62, 0.0], [7.4, 0.97, 2.73], [5.04, 8.52, 6.59], [9.64, 6.33, 2.52], [5.27, 2.96, 2.92], [6.18, 9.82, 0.12], [8.11, 7.79, 0.08], [4.3, 0.75, 9.5], [2.4, 9.81, 6.08], [2.79, 7.94, 0.17], [5.75, 2.45, 7.95], [0.74, 0.31, 10.22], [6.62, 6.03, 1.42], [4.39, 8.37, 2.3], [1.96, 1.6, 8.23], [7.62, 9.51, 5.26], [6.88, 5.78, 9.27], [3.89, 5.18, 3.25], [2.76, 7.39, 5.01], [0.45, 7.3, 9.66], [2.59, 2.96, 2.52], [7.97, 8.9, 2.62], [3.66, 1.46, 6.54], [1.57, 6.58, 2.89], [2.67, 10.06, 3.06], [6.35, 1.45, 5.59], [0.33, 5.9, 4.98], [1.93, 5.34, 10.48], [5.7, 6.9, 4.49], [10.41, 3.19, 3.54], [0.34, 8.95, 1.42], [4.3, 4.17, 0.83], [10.48, 1.01, 2.1], [1.27, 5.11, 7.44], [8.32, 6.96, 4.87], [9.27, 5.48, 7.59], [2.08, 4.1, 4.92]], "Si": [[3.96, 3.76, 2.36], [10.39, 10.4, 0.95], [6.69, 1.39, 7.18], [1.99, 6.87, 9.85], [0.81, 3.12, 4.85], [5.3, 0.63, 0.2], [0.11, 6.78, 3.64], [7.02, 6.01, 4.96], [4.28, 9.91, 2.77], [1.07, 1.78, 9.58], [7.54, 6.25, 0.1]], "Sr": [[7.76, 3.23, 9.58], [9.85, 9.2, 8.49], [0.31, 4.01, 1.27], [4.51, 8.67, 9.17], [5.05, 3.53, 5.37]]}}, "density": {"method": "The volume that VASP's r²SCAN+rVV10 gave after the learned potential's quench.", "known_error": "It was 4% from the measured density (root mean square) in 45 oxide glasses and dense films.", "g_per_cm3": 3.2}, "thermal_conductivity": {"method": "Calculated by the harmonic theory of Allen and Feldman, in r²SCAN+rVV10 without spin, by our plane-wave PAW DFT code. That relaxed the cell's atoms again at its volume, to 0.003 eV/Å, and found its force constants by perturbation theory, at 500 eV and Γ. They were interpolated to 4×4×4 wavevectors, with the long-ranged forces of the Born charges. A mode's diffusivity sums its couplings to the others by the heat flux, and we gave that sum's delta function a Gaussian's standard deviation of 1.4 meV, which is four spacings of the lower half of the modes. The modes have Bose–Einstein statistics, and the structure is frozen at every temperature. Anharmonicity, the long free paths of sound waves, any electrons' heat and a film's interfaces are left out.", "known_error": "It usually reads low, and it failed its check on films. For about 55 bulk oxide glasses at room temperature, it gave a median 0.8 of the measured value, and 0.65 to 1.1 for eight in ten. About a quarter of those were measured as diffusivities, which we multiplied by our own heat capacities. For 19 oxide and nitride films the median was 0.8 too, but that range was 0.5 to 1.6, and it predicted the changes between one laboratory's films no better than assuming none. In–Zn and In–Ga–Zn oxides read 0.45 to 0.75, and no oxide of Hf or Zr could be checked. Other temperatures are nearly unchecked, and the cold values can be much lower still, as Si₃N₄'s was at 100 K.", "at_300_k_w_per_m_k": 1.02, "along_x_y_and_z_at_300_k_w_per_m_k": [1.08, 0.987, 1.0], "by_temperature_w_per_m_k": {"100 K": 0.475, "150 K": 0.691, "200 K": 0.842, "250 K": 0.948, "300 K": 1.02, "400 K": 1.12, "500 K": 1.18, "600 K": 1.22}}, "dielectric_response": {"method": "Perturbation theory in r²SCAN+rVV10 by our DFT code, on a shifted 2×2×2 mesh, with the ions' part from the harmonic modes at Γ. One soft mode can dominate that part in a cell.", "known_error": "These weren't themselves checked against measurements. In 356 oxide cells both constants were a median 2% above those of a method in VASP, whose static constant erred by about 25% against measured oxides. That one was 1.6 to 1.8 times too high for five of nine films with much La or Zr, and only 0.4 to 0.6 of the four highest measured constants, those of Nb₂O₅, SrTa₂O₆, LaLuO₃ and a bismuth borate.", "electronic_dielectric_constant": 2.69, "static_dielectric_constant": 8.8, "mean_born_charges_e": {"Al": 2.71, "Mg": 2.01, "O": -1.77, "Si": 2.99, "Sr": 2.5}}, "run_times": ["r²SCAN+rVV10 relaxation, perturbation theory with a field and Allen–Feldman sums in our DFT code (97 atoms): 426 s on 16 vCPUs (AMD EPYC)."]}